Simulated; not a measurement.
{"formula": "LiSiBO4", "space_group": "I-4", "property": "dielectric response", "method": {"name": "r²SCAN perturbation theory, at 0 K", "program": "dft", "known_error": "In our tests against measurements, in r²SCAN, electronic permittivities of main-group and closed-shell compounds were typically 4% too high (65 crystals), and static ones under 20 were 4% off (85, mostly measured at room temperature)."}, "notes": ["The indices and the reflectance, at normal incidence, hold well below the gap and above the vibrations, and the polarisability is by Clausius and Mossotti's relation. A single permittivity is a mean over directions, and the single index and the reflectance follow from the mean electronic permittivity. The principal indices are listed lowest first, and the birefringence is their spread.", "Tensors have x along a and y in the plane of a and b, and a Born tensor is that of the atom at its site's listed position, with a row for each direction of the field.", "The listed frequencies are harmonic, at Γ and transverse, with each degenerate set given once. Stability away from Γ wasn't calculated.", "The static permittivity is for a cell that keeps its shape, so it leaves out any part from a piezoelectric strain.", "The remaining notes are on the crystal's structure and ground state.", "The gap in r²SCAN is typically 20 to 30% too narrow, by our tests."], "structure": {"cell": {"a": 4.391, "c": 6.829}, "sites": [["Li", "2a", 0, 0, 0], ["Si", "2b", 0, 0, 0.5], ["B", "2c", 0, 0.5, 0.25], ["O", "8g", 0.1552, 0.2719, 0.3719]], "relaxed_in": "r²SCAN", "starting_structure": "a calculated one from the Materials Project"}, "values": {"static_permittivity": 5.92, "electronic_permittivity": 2.61, "ionic_permittivity": 3.31, "refractive_index": 1.62, "principal_refractive_indices": [1.612, 1.612, 1.622], "birefringence": 0.01, "reflectance_below_the_gap": 0.055, "electronic_polarisability_Å3_per_formula_unit": 5.49, "static_permittivity_tensor": [[5.53, 0, 0], [0, 5.53, 0], [0, 0, 6.7]], "electronic_permittivity_tensor": [[2.6, 0, 0], [0, 2.6, 0], [0, 0, 2.63]], "born_charges_e": [{"site": "Li", "mean": 1.09, "tensor": [[1.11, 0, 0], [0, 1.11, 0], [0, 0, 1.04]]}, {"site": "Si", "mean": 3.25, "tensor": [[3.25, -0.29, 0], [0.29, 3.25, 0], [0, 0, 3.24]]}, {"site": "B", "mean": 2.52, "tensor": [[2.48, 0.33, 0], [-0.33, 2.48, 0], [0, 0, 2.62]]}, {"site": "O", "mean": -1.71, "tensor": [[-1.37, -0.01, -0.11], [0.02, -2.05, 0.7], [-0.09, 0.7, -1.72]]}], "infrared_active_frequencies_cm-1": [273, 288, 406, 521, 601, 609, 891, 919, 939, 961], "permittivity_that_each_adds": [0.18, 0.58, 0.63, 0.37, 0.33, 0.01, 0.0, 0.12, 0.4, 0.68], "other_optical_frequencies_cm-1": [455, 522, 1003], "highest_polar_longitudinal_frequency_cm-1": 1182}, "ground_state": {"method": "r²SCAN", "program": "dft", "energy_above_hull_meV_per_atom": 0, "magnetic_order": "none"}, "notes_on_the_results": {"notes": ["Of the 3.31 that the ions add to the mean permittivity, 0.68 comes from the vibration at 961 cm⁻¹ (kinetic energy 65% O, 19% B and 16% Si), 0.63 from that at 406 cm⁻¹ (91% Li) and 0.58 from that at 288 cm⁻¹ (93% Li). The lowest vibration that adds 0.1 or more is at 273 cm⁻¹ (96% O), and adds 0.18. The polar vibrations' mean frequency, weighted by what each adds and taken over inverse squares, is 442 cm⁻¹.", "The lowest optical vibration's kinetic energy is 96% O, and the highest one's 100% O."]}, "run_times": {"this_property": ["r²SCAN DFPT Γ-point phonons, permittivity and Born charges with their ground state (7 atoms, 128 k-points, further k-points of its own for the field's response): 18 s on 4 vCPUs (AMD EPYC)."]}}